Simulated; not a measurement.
{"formula": "Cs2WBr2Cl4", "space_group": "I4/mmm", "property": "Bader charges", "method": {"name": "r²SCAN+U+rVV10 (U = 3 eV on W), with Bader's analysis of the density", "program": "our DFT code", "known_error": "In our tests on over 100 crystals, our DFT code's and VASP's mean charges of an element differed by 0.01 e in the median, and by about 0.3 e at most, in perchlorates, where our DFT code's match a calculation with all the electrons."}, "notes": ["A Bader charge is not an oxidation state: in a salt it's usually smaller, and in an alloy it also counts how the atoms share the space.", "Our own script averages the atoms' charges, and gives any maximum of the density on a bond between two like atoms of a non-metal or metalloid to those atoms.", "The values leave out spin–orbit coupling.", "The remaining notes are on the crystal's structure and ground state.", "The magnetic orders were compared without spin–orbit coupling, which is strong on W, and can change which is lowest.", "r²SCAN+U+rVV10 can choose the wrong magnetic order, or give one to a crystal that really has none."], "caution": "The crystal's structure or ground state is in some doubt; see the notes after the results.", "structure": {"cell": {"a": 7.325, "c": 10.472}, "sites": [["Cs", "4d", 0, 0.5, 0.25], ["W", "2a", 0, 0, 0], ["Br", "4e", 0, 0, 0.2475], ["Cl", "8h", 0.2304, 0.2304, 0]], "relaxed_in": "r²SCAN+U+rVV10 (U = 3 eV on W)", "starting_structure": "a calculated one from the Alexandria database"}, "values": {"mean_charges_e": {"Cs": 0.87, "W": 2.05, "Br": -0.61, "Cl": -0.64}, "mean_basin_volumes_Å3": {"Cs": 35.9, "W": 13.4, "Br": 35.7, "Cl": 30.8}}, "ground_state": {"method": "r²SCAN+U+rVV10", "program": "our DFT code", "energy_above_hull_meV_per_atom": 0, "magnetic_order": "antiferromagnetic"}, "notes_on_the_results": {"notes": ["The remaining notes are on the crystal's structure and ground state.", "The gap in r²SCAN+U+rVV10 may be too narrow, but a U on Mo or W can also open a gap in a crystal that is really a metal."]}, "run_times": {"this_property": ["Our DFT code, r²SCAN+U+rVV10 single point with Bader charges (18 atoms, 64 k-points, spin-polarised): 32 s on 16 vCPUs (Intel Xeon)."]}}